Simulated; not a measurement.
{"formula": "Sc7Ir2Se2", "space_group": "Imm2", "property": "Mössbauer parameters", "of": {"nucleus": "193Ir"}, "method": {"name": "r²SCAN", "program": "dft", "known_error": "These runs use's own PAW data, which differ from the ground state's."}, "notes": ["Spin–orbit coupling is left out, which can move the gradients at and beside Ir. In our tests it moved some heavy elements' by next to nothing, and Bi's in Bi₂Se₃ by over half.", "Where the asymmetry is near 1, the signs and Vzz's axis say little."], "structure": {"cell": {"a": 3.705, "b": 13.99, "c": 8.626}, "sites": [["Sc", "2a", 0, 0, 0], ["Sc", "4d", 0, 0.125, 0.4129], ["Sc", "4d", 0, 0.3163, 0.6334], ["Sc", "4d", 0, 0.3613, 0.2596], ["Ir", "4d", 0, 0.2357, 0.9358], ["Se", "2a", 0, 0, 0.6595], ["Se", "2b", 0, 0.5, 0.757]], "relaxed_in": "r²SCAN", "starting_structure": "a guess, made by putting other elements into another crystal's structure, and relaxing or resizing it with learned potentials"}, "values": {"sites": {"Ir": {"isomer_shift_mm_per_s": 2.62, "quadrupole_splitting_mm_per_s": 6.09, "Vzz_1e21_V_per_m2": 34.6, "asymmetry": 0.95, "Vzz_axis": "along a"}}}, "ground_state": {"method": "r²SCAN", "program": "dft", "energy_above_hull_meV_per_atom": 0, "magnetic_order": "none"}, "notes_on_the_results": {"notes": ["The parameters are for atoms at rest. Velocities are for the γ ray of 73 keV. The splitting has the sign of eQVzz, for the ground level's tabulated quadrupole moment Q of +751 mb (Stone, IAEA, INDC(NDS)-0833, 2021).", "By Löwdin's projections in the DFT code, Ir's d orbitals hold 8.13 electrons, and dxy + dx²−y² − (dxz + dyz)/2 − dz² is 0.00, with z along the axis of Vzz. These counts move charge from anions to cations, so they compare only between sites with like neighbours, and to about 0.03 electron. A positive imbalance makes Vzz more positive, but uneven p orbitals, which aren't counted, often outweigh it.", "The isomer shift is against Ir metal, from the density at the nucleus by a straight line that is fitted to the measured shifts of 7 sites. So few sites make the known error itself unsure, and five of them are complex ions, which we calculated in salts of our own choice."]}, "run_times": {"this_property": ["r²SCAN single point with electric field gradients (11 atoms, 864 k-points): 2.8 min on 4 vCPUs (Intel Xeon).", "r²SCAN single point with electric field gradients on a coarser k-mesh as a check (11 atoms, 432 k-points): 1.8 min on 4 vCPUs (Intel Xeon).", "r²SCAN single point (11 atoms, 432 k-points): 71 s on 4 vCPUs (AMD EPYC).", "Together these used 23 vCPU-minutes."]}}